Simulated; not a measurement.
{"formula": "Cs2TlFeF6", "space_group": "Fm-3m", "property": "magnetic ordering temperature, exchange couplings and magnons", "method": {"name": "r²SCAN+U (U = 2.5 eV on Fe) fit to collinear orders' energies, with a classical Monte Carlo", "program": "The DFT code and UppASD 6.0.2", "known_error": "On oxides and fluorides with a U it was mostly too low, and came within a quarter of the measured ordering temperature for 7 of 9 in our first test but only 1 of 11 in a second, where it gave 0.1 to 2 times the measured one, and it was far too high for a ferromagnetic iodide."}, "notes": ["The couplings are from the energies of collinear orders, with the relaxed crystal held. 10 runs were made, in cells of up to 40 atoms. The k-meshes have 12 to 36 points.", "The Curie–Weiss temperature is much rougher than an ordering temperature, and can have the wrong sign where couplings compete.", "A coupling's neighbours are the number of such pairs that an atom of its first site has, on average.", "With the same couplings, quantum spins S would have mean-field and Curie–Weiss temperatures (S + 1)/S times as large as these classical ones.", "With a U the couplings and magnons may still be too strong. Classical spins order too low, which can hide that in the temperature.", "The values leave out spin–orbit coupling.", "The remaining notes are on the crystal's structure and ground state.", "In our tests on five chlorides and bromides, the gap in r²SCAN with a U was up to 1.5 eV too narrow. We have tested no fluoride, whose gap may be several eV too narrow.", "r²SCAN+U can choose the wrong magnetic order, or give one to a crystal that really has none."], "caution": "Some of these results are doubtful; see the notes after them.", "values": {"neel_temperature_K": 7.7, "mean_field_temperature_K": 11, "curie_weiss_temperature_K": -17, "model_keeps_the_order": true, "magnon_bandwidth_meV": 1.4, "mean_spins_with_what_they_induce_μB": {"Fe": 5.0}, "chief_couplings": [{"pair": "Fe–Fe", "distance_Å": 6.52, "neighbours": 12, "spins": "half opposed", "J_meV": -0.13}, {"pair": "Fe–Fe", "distance_Å": 9.23, "neighbours": 6, "spins": "opposed", "J_meV": -0.46}]}, "structure": {"cell": {"a": 9.226}, "sites": [["Cs", "8c", 0.25, 0.25, 0.25], ["Tl", "4a", 0, 0, 0], ["Fe", "4b", 0.5, 0.5, 0.5], ["F", "24e", 0.2889, 0, 0]], "relaxed_in": "r²SCAN+U (U = 2.5 eV on Fe)", "starting_structure": "a calculated one from the Materials Project"}, "ground_state": {"method": "r²SCAN+U", "program": "dft", "energy_above_hull_meV_per_atom": 0, "magnetic_order": "antiferromagnetic"}, "notes_on_the_results": {"notes": ["They are fitted to E = −Σ J e·e over pairs of unit vectors, so a positive J favours parallel spins. There are 2 couplings, out to 9.2 Å, which take in those of longer bonds. The fit misses the energies by 0.01 meV per spin, where those energies span 3.6 meV per spin.", "All of one atom's couplings add up to: Fe +2.76 meV. In such a sum each counts as positive where it favours this order. In the model, parallel spins lie 3.6 meV per spin above this order, with the structure held.", "In the model this order is stable against every small turn, so no spiral, canting or other order lies lower.", "The order's stiffness depends on distant couplings, which stand in for all longer ones, so the Monte Carlo's figure is rough.", "The magnons are from linear spin-wave theory without anisotropy, and long waves travel at 1.2 km/s in the fastest direction and 0.94 in the slowest. But the long waves depend too much on distant couplings for that to be given as a value."]}, "run_times": {"this_property": ["r²SCAN+U single point, 4 runs (20 atoms, 36 k-points, spin-polarised): 17 to 21 s each on 4 vCPUs (AMD EPYC), summing to 74 s.", "r²SCAN+U single point, 6 runs (40 atoms, spin-polarised): from 13 s (16 k-points) to 18 s (12 k-points) on 16 vCPUs (AMD EPYC), summing to 86 s.", "UppASD, classical Heisenberg Monte Carlo temperature scan with the model's ground state and spin waves (2 spins and 18 couplings per cell, supercells of some thousands of spins): 24 s on 16 vCPUs (AMD EPYC).", "Together these used 34 vCPU-minutes."]}}